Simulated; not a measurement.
{"formula": "Mg8Ni2In3", "space_group": "Cmmm", "property": "Bader charges", "method": {"name": "r²SCAN, with Bader's analysis of the density", "program": "our DFT code", "known_error": "In our tests on over 100 crystals, our DFT code's and VASP's mean charges of an element differed by 0.01 e in the median, and by about 0.3 e at most, in perchlorates, where our DFT code's match a calculation with all the electrons."}, "notes": ["Sites are numbered by element in the order of the structure's list, and are given only where an element's atoms differ by 0.05 e or more.", "A Bader charge is not an oxidation state: in a salt it's usually smaller, and in an alloy it also counts how the atoms share the space.", "Our own script averages the atoms' charges, and gives any maximum of the density on a bond between two like atoms of a non-metal or metalloid to those atoms.", "Electrons between the atoms, as in an electride, count as an atom's unless the density has a maximum there."], "values": {"mean_charges_e": {"Mg": 1.41, "Ni": -3.24, "In": -1.59}, "charges_of_unlike_sites_e": {"Mg1": 1.37, "Mg2": 1.45, "Mg3": 1.41, "In1": -1.3, "In2": -1.73}, "mean_basin_volumes_Å3": {"Mg": 8.4, "Ni": 42.9, "In": 40.6}}, "structure": {"cell": {"a": 8.363, "b": 14.03, "c": 4.681}, "sites": [["Mg", "4i", 0, 0.1821, 0], ["Mg", "4i", 0, 0.377, 0], ["Mg", "8q", 0.2162, 0.1447, 0.5], ["Ni", "4j", 0, 0.2842, 0.5], ["In", "2c", 0.5, 0, 0.5], ["In", "4g", 0.1887, 0, 0]], "relaxed_in": "r²SCAN", "starting_structure": "a calculated one from the Alexandria database"}, "ground_state": {"method": "r²SCAN", "program": "our DFT code", "energy_above_hull_meV_per_atom": 109, "magnetic_order": "none"}, "run_times": {"this_property": ["Our DFT code, r²SCAN single point with Bader charges (13 atoms, 324 k-points): 22 s on 16 vCPUs (Intel Xeon)."]}}